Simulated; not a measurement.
{"material": "amorphous In₇₅Sn₂₅ oxide", "family": "amorphous oxide semiconductors", "design": {"base": "In", "second": "Sn", "second_percent": 25, "third": null, "third_percent": 0, "fourth": null, "fourth_percent": 0}, "nominal_atomic_percent": {"In": 28.57, "O": 61.9, "Sn": 9.52}, "method": "One cell of this glass, which learned potentials quenched from the melt and DFT then relaxed. One cell's values scatter about the glass's. Springs kept the hot anions from pairing. So fast a quench leaves more disorder than a real glass has, and the composition may really crystallise or unmix. VASP then calculated the cells in r²SCAN+rVV10 at one k-point, without spin. A cell counts as relaxed if no force is over 0.15 eV/Å. A learned potential proposes how the ions follow a strain or a field, and directions in which it slides are pinned. That can leave one cell's modulus a fifth too high. The moduli are Voigt's averages, an upper bound. Neighbours are counted within 1.32 times the cation's usual distance to its three nearest anions, and their means are over the cations. The mean bond length averages each kind of bond's median. The formation energy is from the elements' crystals and molecules, whose runs had their own cutoff and k-meshes, with no correction. The electrons' responses are plain r²SCAN's. ε∞ is from our DFT code, by perturbation theory on a 3×3×3 mesh, with the cells as VASP had relaxed them. The ions' part of κ is VASP's, with Born charges from a finite field at one k-point. The spectrum is VASP's, of independent electrons on a 3×3×3 mesh, with the empty bands raised by HSE06's shift. Tauc's line is fitted where α is 30,000 to 200,000 per cm, and no gap is given where it ends well below the cells' lowest transitions. The index is at 633 nm, from our DFT code's ε∞, with that spectrum's dispersion.", "check_against_measurements": {"summary": "Against measurements on dense films and bulk glasses of oxides and oxynitrides, this method's mean error, and its root-mean-square error in a change, were: density 1% low and 5% (45 cases); Young's modulus 18% low and 21% (29 cases); index 1% high and 3% (34 cases); dielectric constant κ 3% low and 37% (76 cases); Tauc gap 13% low and 23% (31 cases, and 1 with no value). Over amorphous materials of all sorts, they were 1% high and 2% for 50 bond lengths, and 1% high and 13% for 53 coordination numbers. No formation energy or thermal conductivity was compared. Those cases had ε∞ from VASP's finite field at one k-point, so the index and κ with our DFT code's ε∞ haven't been compared with measurements.", "properties": {"density": {"bar": "met", "least_change_taken_as_resolved": "12%"}, "Young's modulus": {"bar": "missed, with an error in a change of 21% (23% among films), against a bar of 11% and 64% for predicting no change", "least_change_taken_as_resolved": "26%"}, "refractive index": {"bar": "missed, with an error in a change of 4.1% among films, against a bar of 3.5% and 19% for predicting no change", "least_change_taken_as_resolved": "7%"}, "dielectric constant κ": {"bar": "missed, with an error in a change of 37% (45% among films), against a bar of 15% and 90% for predicting no change", "least_change_taken_as_resolved": "57%"}, "mean bond length": {"bar": "missed, with an error in a change of 2.7% among films, against a bar of 2% and 22% for predicting no change", "least_change_taken_as_resolved": "4%"}, "mean coordination number": {"bar": "missed, with an error in a change of 13% (15% among films), against a bar of 10% and 69% for predicting no change", "least_change_taken_as_resolved": "17%"}}}, "atoms_in_the_cell": {"In": 28, "O": 60, "Sn": 9}, "density_g_per_cm3": 6.703, "youngs_modulus_gpa": 93.362, "mean_coordination": 5.622, "mean_bond_length_angstrom": 2.138, "formation_energy_ev_per_atom": -1.747, "static_dielectric_constant": 16.153, "refractive_index": 2.196, "bulk_modulus_gpa": 89.967, "shear_modulus_gpa": 35.177, "electronic_dielectric_constant": 4.474, "hse06_gap_between_levels_at_gamma_ev": 2.116, "failures": [], "structure_from_the_learned_potential": {"cubic_cell_side_angstrom": 10.933, "positions_angstrom": {"In": [[4.174, 1.991, 9.152], [4.509, 1.947, 5.151], [7.035, 3.802, 10.509], [5.996, 5.053, 6.785], [9.582, 7.763, 2.824], [1.801, 2.938, 7.03], [9.335, 0.718, 1.695], [4.155, 3.228, 1.573], [7.083, 7.044, 9.015], [9.784, 5.101, 8.013], [3.229, 5.597, 4.458], [0.619, 2.331, 9.806], [2.306, 10.49, 7.201], [5.752, 7.824, 4.458], [4.745, 6.571, 0.574], [9.781, 6.216, 0.096], [2.057, 5.216, 10.27], [3.555, 9.68, 10.381], [1.685, 0.565, 1.205], [6.737, 9.038, 1.516], [5.689, 9.88, 7.203], [10.823, 10.008, 4.312], [0.672, 6.62, 5.737], [0.644, 4.68, 2.155], [10.07, 0.962, 7.21], [8.65, 7.533, 6.052], [3.328, 9.699, 3.967], [3.436, 7.392, 7.801]], "O": [[0.36, 6.168, 9.36], [5.894, 3.162, 6.027], [9.549, 5.612, 2.146], [3.359, 5.109, 1.232], [10.76, 3.181, 3.31], [6.41, 4.389, 1.699], [3.078, 7.699, 3.202], [0.326, 2.093, 5.596], [5.201, 5.818, 4.904], [7.952, 4.152, 3.898], [0.613, 3.951, 0.189], [8.413, 0.972, 8.55], [5.184, 2.737, 10.824], [0.277, 8.941, 2.407], [1.639, 8.48, 7.62], [3.431, 1.463, 7.001], [1.049, 1.016, 8.068], [10.173, 5.01, 5.876], [2.919, 9.897, 1.73], [8.033, 10.395, 0.463], [10.879, 3.336, 8.098], [1.295, 5.68, 3.86], [6.365, 5.875, 10.478], [2.756, 3.403, 5.012], [9.363, 10.638, 5.678], [8.111, 2.392, 1.019], [3.369, 6.736, 9.833], [5.778, 7.054, 2.41], [2.515, 6.025, 6.448], [7.835, 7.02, 4.138], [9.258, 7.973, 9.891], [8.679, 2.5, 6.428], [8.123, 7.441, 1.339], [10.236, 9.967, 8.508], [5.402, 6.841, 7.66], [6.466, 3.59, 8.48], [2.233, 2.517, 2.046], [10.324, 7.946, 4.776], [4.387, 8.958, 5.655], [0.897, 6.477, 1.012], [7.864, 5.982, 7.298], [5.25, 2.348, 3.139], [8.847, 9.829, 3.072], [6.06, 9.785, 3.367], [1.548, 8.851, 10.581], [5.177, 8.653, 0.179], [10.239, 7.199, 7.332], [2.937, 0.754, 10.402], [8.281, 1.381, 3.605], [6.322, 0.581, 5.818], [3.144, 0.839, 4.058], [7.075, 9.077, 8.617], [3.915, 9.533, 8.315], [10.82, 0.883, 0.19], [8.779, 4.86, 9.855], [2.58, 3.432, 9.011], [7.141, 8.934, 5.802], [5.709, 0.774, 8.419], [0.383, 0.628, 2.953], [1.671, 9.936, 5.299]], "Sn": [[7.631, 10.569, 4.554], [1.511, 2.077, 3.919], [6.959, 1.973, 7.377], [7.451, 5.834, 2.579], [0.2, 8.196, 8.96], [8.536, 10.082, 9.513], [1.842, 8.111, 1.61], [7.127, 2.746, 2.708], [9.584, 3.395, 4.907]]}}, "structure_relaxed_by_dft": {"cubic_cell_side_angstrom": 10.911, "positions_angstrom": {"In": [[4.146, 1.972, 9.108], [4.495, 1.933, 5.137], [6.985, 3.808, 10.497], [6.029, 5.026, 6.705], [9.564, 7.731, 2.838], [1.77, 2.959, 7.006], [9.267, 0.719, 1.649], [4.12, 3.176, 1.56], [7.052, 6.865, 9.023], [9.78, 5.114, 8.008], [3.217, 5.571, 4.432], [0.642, 2.31, 9.784], [2.338, 10.455, 7.149], [5.737, 7.786, 4.479], [4.67, 6.581, 0.671], [9.802, 6.264, 0.127], [2.048, 5.186, 10.255], [3.596, 9.699, 10.379], [1.623, 0.535, 1.178], [6.756, 9.04, 1.542], [5.727, 9.815, 7.245], [10.825, 9.993, 4.292], [0.715, 6.69, 5.78], [0.681, 4.696, 2.163], [10.059, 0.922, 7.175], [8.646, 7.593, 6.087], [3.419, 9.69, 3.926], [3.462, 7.344, 7.816]], "O": [[0.384, 6.156, 9.338], [5.874, 3.129, 6.023], [9.545, 5.602, 2.174], [3.292, 5.066, 1.295], [10.747, 3.208, 3.317], [6.367, 4.392, 1.732], [3.129, 7.679, 3.14], [0.333, 2.069, 5.586], [5.197, 5.767, 4.858], [7.941, 4.143, 3.925], [0.55, 3.95, 0.192], [8.391, 0.906, 8.501], [5.146, 2.724, 10.779], [0.259, 8.942, 2.386], [1.669, 8.425, 7.561], [3.425, 1.485, 6.988], [1.07, 1.005, 8.035], [10.272, 4.995, 5.909], [2.914, 9.916, 1.741], [7.953, 10.431, 0.421], [10.802, 3.306, 8.114], [1.282, 5.754, 3.861], [6.143, 5.776, 10.444], [2.737, 3.405, 4.97], [9.328, 10.618, 5.601], [8.092, 2.455, 0.997], [3.335, 6.745, 9.865], [5.777, 7.045, 2.442], [2.54, 5.972, 6.451], [7.834, 7.004, 4.166], [9.489, 8.153, 10.096], [8.664, 2.465, 6.38], [8.087, 7.39, 1.311], [10.233, 9.932, 8.372], [5.413, 6.79, 7.621], [6.558, 3.588, 8.451], [2.195, 2.485, 2.01], [10.311, 7.958, 4.789], [4.374, 8.919, 5.682], [0.908, 6.487, 1.011], [7.869, 5.952, 7.202], [5.235, 2.298, 3.118], [8.712, 9.747, 3.006], [5.945, 9.777, 3.376], [1.589, 8.887, 10.559], [5.177, 8.641, 0.222], [10.206, 7.217, 7.372], [2.905, 0.777, 10.377], [8.228, 1.341, 3.531], [6.294, 0.568, 5.813], [3.115, 0.838, 4.062], [7.17, 8.915, 8.611], [3.926, 9.5, 8.317], [10.747, 0.843, 0.137], [8.598, 5.164, 9.782], [2.554, 3.434, 8.994], [7.115, 8.932, 5.794], [5.701, 0.748, 8.419], [0.323, 0.641, 2.921], [1.712, 9.859, 5.248]], "Sn": [[7.574, 10.55, 4.521], [1.491, 2.067, 3.891], [6.96, 1.944, 7.365], [7.439, 5.822, 2.603], [0.276, 8.213, 8.963], [8.591, 10.012, 9.502], [1.846, 8.123, 1.607], [7.106, 2.76, 2.713], [9.598, 3.431, 4.928]]}}, "run_times": ["r²SCAN response to a field in our DFT code, 4 runs (97 to 100 atoms): 30 to 36 s each on one H100."]}